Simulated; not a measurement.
{"formula": "Co(SO4)2", "space_group": "C2/m", "property": "electric field gradients and quadrupole couplings", "method": {"name": "r²SCAN+U+rVV10 (U = 2.3 eV on Co)", "program": "dft", "known_error": "In our tests on 74 crystals, none a known magnet or with a U, 83 quadrupole couplings lay typically 10% from the measured ones, but small ones can be far off, and in four salts with nearly degenerate d orbitals Fe's Mössbauer splittings were mostly 1.6 to 3 times too large."}, "notes": ["The gradients are for atoms at rest. Vzz is the tensor's principal value of largest size. A coupling is the size of eQVzz/h, for the isotope's tabulated quadrupole moment Q (Stone, IAEA, INDC(NDS)-0833, 2021). A site's number counts its element's sites in the structure's order.", "The gradients are those of the magnetic state, whose order, uneven filling of the orbitals or slight distortion can give a site a gradient or an asymmetry that the structure's symmetry forbids. Where it makes a site's atoms differ, the largest is given. An NQR line leaves out the hyperfine field of that order, which would split it.", "The remaining notes are on the crystal's structure and ground state.", "In our tests on oxides, the gap in r²SCAN with a U missed measured ones by 0.5 eV on average, and was about as often too wide as too narrow.", "r²SCAN+U+rVV10 can choose the wrong magnetic order, or give one to a crystal that really has none."], "caution": "The crystal's structure or ground state is in some doubt; see the notes after the results.", "structure": {"cell": {"a": 9.057, "b": 6.749, "c": 4.431, "beta": 99.01}, "sites": [["Co", "2a", 0, 0, 0], ["S", "4i", 0.195, 0, 0.6532], ["O", "4i", 0.1683, 0, 0.3095], ["O", "4i", 0.3521, 0, 0.7473], ["O", "8j", 0.1101, 0.1693, 0.7747]], "relaxed_in": "r²SCAN+U+rVV10 (U = 2.3 eV on Co)", "starting_structure": "a calculated one from the Alexandria database"}, "values": {"sites": {"Co": {"Vzz_1e21_V_per_m2": -11.3, "asymmetry": 0.49, "Vzz_axis": "at 84° to its shortest bond (to O)", "isotope": "59Co", "quadrupole_coupling_size_MHz": 115, "highest_NQR_line_MHz": 24.0}, "S": {"Vzz_1e21_V_per_m2": -5.03, "asymmetry": 0.04, "isotope": "33S", "quadrupole_coupling_size_MHz": 8.43, "highest_NQR_line_MHz": 4.22}, "O1": {"Vzz_1e21_V_per_m2": 14.2, "asymmetry": 0.32, "isotope": "17O", "quadrupole_coupling_size_MHz": 8.79, "highest_NQR_line_MHz": 2.59}, "O2": {"Vzz_1e21_V_per_m2": 10.5, "asymmetry": 0.14, "isotope": "17O", "quadrupole_coupling_size_MHz": 6.48, "highest_NQR_line_MHz": 1.94}, "O3": {"Vzz_1e21_V_per_m2": -12.9, "asymmetry": 0.79, "isotope": "17O", "quadrupole_coupling_size_MHz": 7.99, "highest_NQR_line_MHz": 2.19}}}, "ground_state": {"method": "r²SCAN+U+rVV10", "program": "dft", "energy_above_hull_meV_per_atom": 150, "magnetic_order": "antiferromagnetic"}, "notes_on_the_results": {"notes": ["By Löwdin's projections, Co's d orbitals hold 7.07 electrons, and dxy + dx²−y² − (dxz + dyz)/2 − dz² is −0.32, with z along the axis of Vzz. These counts move charge from anions to cations, so they compare only between sites with like neighbours, and to about 0.03 electron. A positive imbalance makes Vzz more positive, but uneven p orbitals, which aren't counted, often outweigh it.", "The remaining notes are on the crystal's structure and ground state.", "The crystal's relaxation moved far from the starting structure.", "The electrons with a U may settle in several states, and this is the lowest that a search found in this cell."]}, "run_times": {"this_property": ["r²SCAN+U+rVV10 single point with electric field gradients (22 atoms, 162 k-points, spin-polarised): 44 s on 16 vCPUs (AMD EPYC).", "r²SCAN+U+rVV10 single point (22 atoms, 162 k-points, spin-polarised): 52 s on 16 vCPUs (AMD EPYC).", "Together these used 26 vCPU-minutes."]}}